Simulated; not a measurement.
{"property": "migration barrier, by several methods", "host": "SnO2", "host_structure": "rutile", "defect": "interstitial V", "charge": 3, "unpaired_electrons": 2, "definition": "The highest point of the lowest path that was found on which the guest can travel without end in at least one direction, counted from the defect's lowest form (a form is a relaxed local minimum), at a fixed charge and spin. As for diffusion in equilibrium, the path needn't pass through that form, though a guest that starts there has to get out of it first. The guest may take a host atom's site while that atom stays beside it (within 3.3 Å for the lowest form, unless the path has a lower one, and about 4.7 Å on the way, or 0.3 Å more in the larger cell). It leaves out the energy to form the defect, and any trapping at others. That path is r²SCAN's, for travel along [0 0 1]. A rough first look in r²SCAN tried the charges +5, +4, +3 and +2. This one was taken as the lowest of those over part of the gap. It needn't be the stable one at a given Fermi level.", "in_every_method": "The structures are r²SCAN's, in fixed supercells on the host's r²SCAN lattice, and the other methods' values are at those. A method shares the doubts of those that it builds on. There is no zero-point, thermal or spin–orbit term, and the two functionals have no added dispersion term. The number of unpaired electrons is held. A charged cell has a uniform background, and no correction, which would nearly cancel in a barrier.", "check_against_measurements": "The only measured barriers of interstitials in oxides were of H, Li and He in TiO₂, SnO₂ and In₂O₃. The methods agreed far better with each other than with those. The search can miss a lower form or path, which no later method would mend, and a measured barrier can include trapping or be along a harder direction.", "methods": [{"method": "r²SCAN", "program": "dft", "how": "Plane-wave PAW DFT, on the host's r²SCAN lattice, with the supercell fixed and all atoms free. Forms were relaxed from many starts and joined by climbing-image elastic bands, in r²SCAN at 420 eV, in 72 sites with one mean-value k-point. The search then went on from its low forms and hops in 270 sites with one mean-value k-point. In all it took 62 relaxations and 31 bands in r²SCAN. r²SCAN's barrier is from single points on the deciding structures, at 520 eV with 2×2×2 k-points. Those runs were made earlier, and aren't among the times below.", "known_error": "It missed 5 measured barriers in oxides by 0.42 eV on average (at worst 1.16 too low).", "barrier_eV": 0.77}, {"method": "HSE06", "program": "dft", "how": "r²SCAN's value, plus the change from r²SCAN to HSE06 in self-consistent single points, in 72 sites at 520 eV with one mean-value k-point.", "known_error": "It missed 5 measured barriers in oxides by 0.44 eV on average (at worst 1.17 too low).", "barrier_eV": 0.79}, {"method": "RPA+ on r²SCAN's orbitals", "program": "dft", "how": "r²SCAN's value, plus the change from r²SCAN to exact exchange with random-phase correlation and a local short-range correction, evaluated once on r²SCAN's orbitals. That is for the whole cell of 72 sites at 500 eV, without the cores' correlation, at the one k-point (½, ½, 0).", "known_error": "It missed 5 measured barriers in oxides by 0.47 eV on average (at worst 1.16 too low). Another k-point moved its change by up to 0.24 eV in a test with a small gap, and by 0.03 or less in four others.", "barrier_eV": 0.85, "each_run_with_its_scf": ["22.6 minutes on 32 vCPUs, with 24 GiB", "20.9 minutes on 32 vCPUs, with 24 GiB"]}, {"method": "RPA+ on HSE06's orbitals", "program": "dft", "how": "HSE06's value, plus the change from HSE06 to exact exchange with random-phase correlation and a local short-range correction, evaluated once on HSE06's orbitals. That is for the whole cell of 72 sites at 500 eV, without the cores' correlation, at the one k-point (½, ½, 0).", "known_error": "It missed 5 measured barriers in oxides by 0.47 eV on average (at worst 1.16 too low). Other k-points moved its change by up to 0.05 eV in five hops in Si and Ge.", "barrier_eV": 0.85, "each_run_with_its_scf": ["29.7 minutes on 32 vCPUs, with 36 GiB", "30.4 minutes on 32 vCPUs, with 36 GiB"]}, {"method": "CCSD(T) embedded in RPA+", "program": "dft", "how": "The value in RPA+ on HSE06's orbitals, plus the change when coupled cluster with singles, doubles and perturbative triples replaces it for 58 electrons on and around 1 V and 6 O, in the same cell and at the same k-point. It keeps about 8 to 11 virtual natural orbitals for each occupied one, with an MP2 correction for more. The rest of the crystal stays in RPA+.", "known_error": "It missed 5 measured barriers in oxides by 0.46 eV on average (at worst 1.13 too low). A larger region or more virtual orbitals moved it by up to 0.03 eV in five simple closed-shell hops.", "barrier_eV": 0.89, "each_run_with_its_scf_and_rpa": ["85.2 minutes on 60 vCPUs, with 92 GiB", "79.4 minutes on 60 vCPUs, with 92 GiB"]}], "warnings_in_those_runs": {"correlation_precision": "With these settings, the correlated method runs partly below double precision."}, "structures": {"about": "r²SCAN's places in the smaller cell, in Å, of the atoms near the change, at the minimum and then at the saddle, where like atoms are paired by nearness. The saddle needn't lie beside the minimum, so the arrows needn't show a single hop, and an atom's periodic image may be nearer to the guest than the place that is shown. A star marks CCSD(T)'s region.", "unit_cell_ang": [[4.76, 0.0, 0.0], [0.0, 4.76, 0.0], [0.0, 0.0, 3.2]], "supercell_ang": [[9.52, 0.0, 0.0], [0.0, 9.52, 0.0], [4.76, 4.76, 9.601]], "atoms": ["V* 0.00 0.00 0.00 → 0.00 0.00 0.80", "O* -1.30 0.79 1.41 → -1.46 0.95 1.54", "O* 1.06 1.58 0.00 → 0.95 1.46 0.06", "O* -1.06 -1.58 0.00 → -0.95 -1.45 0.06", "O* 1.30 -0.78 1.41 → 1.45 -0.95 1.54", "O* 1.30 -0.78 -1.41 → 1.44 -0.85 -1.48", "O* -1.30 0.79 -1.41 → -1.45 0.85 -1.48", "Sn 2.70 0.07 0.00 → 2.67 0.05 -0.06", "Sn -2.70 -0.08 0.00 → -2.68 -0.05 -0.06", "Sn 0.02 -2.52 1.64 → 0.05 -2.67 1.66", "Sn -0.02 2.53 1.64 → -0.06 2.67 1.66", "O -0.90 -1.50 3.17 → -0.86 -1.44 3.08", "O 0.90 1.50 3.17 → 0.85 1.44 3.08", "Sn -0.02 2.52 -1.65 → -0.03 2.40 -1.62", "Sn 0.02 -2.53 -1.65 → 0.02 -2.40 -1.62"]}, "run_times": ["r²SCAN single point, in the DFT code, 2 runs (73 atoms): 15 to 20 s each on 16 vCPUs (AMD EPYC).", "HSE06 single point, in the DFT code, 2 runs (73 atoms): 120 to 124 s each on 16 vCPUs (AMD EPYC).", "RPA+ single point on r²SCAN's orbitals, in the DFT code, 2 runs (73 atoms): 1,253 to 1,360 s each on 32 vCPUs (AMD EPYC).", "RPA+ single point on HSE06's orbitals, in the DFT code, 2 runs (73 atoms): 1,782 to 1,822 s each on 32 vCPUs (AMD EPYC).", "CCSD(T) within RPA+ single point on HSE06's orbitals, in the DFT code, 2 runs (73 atoms): 4,766 to 5,115 s each on 60 vCPUs (Intel Xeon)."]}